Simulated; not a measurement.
{"formula": "TaCoNi14", "space_group": "Amm2", "property": "Bader charges", "method": {"name": "r²SCAN, with Bader's analysis of the density", "program": "our DFT code", "known_error": "In our tests on over 100 crystals, our DFT code's and VASP's mean charges of an element differed by 0.01 e in the median, and by about 0.3 e at most, in perchlorates, where our DFT code's match a calculation with all the electrons."}, "notes": ["Sites are numbered by element in the order of the structure's list, and are given only where an element's atoms differ by 0.05 e or more.", "A Bader charge is not an oxidation state: in a salt it's usually smaller, and in an alloy it also counts how the atoms share the space.", "Our own script averages the atoms' charges, and gives any maximum of the density on a bond between two like atoms of a non-metal or metalloid to those atoms.", "Electrons between the atoms, as in an electride, count as an atom's unless the density has a maximum there.", "The values leave out spin–orbit coupling.", "The remaining notes are on the crystal's structure and ground state.", "r²SCAN puts the magnetic metals Cr, Fe and Co too low in energy beside many of their compounds, so one that has been made can seem unstable, most of all where that element is among its competing phases.", "r²SCAN can give a metal moments that are too large, or that the real one lacks, and can choose the wrong order."], "values": {"mean_charges_e": {"Ta": 1.27, "Co": -0.08, "Ni": -0.09}, "charges_of_unlike_sites_e": {"Ni1": -0.02, "Ni2": -0.02, "Ni3": 0.06, "Ni4": -0.1, "Ni5": -0.26, "Ni6": -0.02, "Ni7": -0.13}, "mean_basin_volumes_Å3": {"Ta": 12.0, "Co": 10.8, "Ni": 10.9}}, "structure": {"cell": {"a": 8.16, "b": 4.979, "c": 8.631}, "sites": [["Ta", "2a", 0, 0, 0], ["Co", "2a", 0, 0, 0.4991], ["Ni", "2b", 0.5, 0, 0.3323], ["Ni", "2b", 0.5, 0, 0.8312], ["Ni", "4c", 0.2477, 0, 0.6638], ["Ni", "4c", 0.2551, 0, 0.1666], ["Ni", "4d", 0, 0.2477, 0.2502], ["Ni", "4e", 0.5, 0.2493, 0.5827], ["Ni", "8f", 0.2542, 0.2472, 0.4146]], "relaxed_in": "r²SCAN", "starting_structure": "a calculated one from the Alexandria database"}, "ground_state": {"method": "r²SCAN", "program": "our DFT code", "energy_above_hull_meV_per_atom": 86, "magnetic_order": "ferromagnetic"}, "run_times": {"this_property": ["Our DFT code, r²SCAN single point with Bader charges (16 atoms, 1,296 k-points, spin-polarised): 16 min on 16 vCPUs (Intel Xeon)."]}}